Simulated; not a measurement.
{"formula": "Rb2NaAmF6", "space_group": "I4/m", "property": "magnetic ground state among collinear orders", "method": {"name": "r²SCAN", "program": "dft", "known_error": "On compounds of Ce, Yb and the actinides in our tests, it told rightly whether a magnet has a net moment or is an antiferromagnet in 29 of 41, and gave moments to 30 of 43 that have no magnetic order."}, "notes": ["The moments are spins alone, and a site's is that within a sphere whose radius is about 0.4 of its atom's shortest bond.", "The values with spin–orbit coupling rest on a further run, with no atom moved and the spins started along c. All the others leave it out.", "Nearly all the compounds of Am from which the hull is built are copies of like elements' compounds, so a missing competing phase is likelier than usual.", "A partly filled 5f shell has several states in r²SCAN, and a calculation can end in one that is up to 0.1 eV per atom above the lowest, with another gap and another ranking of the magnetic orders. In our tests against measurement, r²SCAN bound trivalent americium too weakly, by about 0.8 eV for each Am atom, and tetravalent by 0.4. So it can make americium divalent where it really isn't.", "The moments on americium are the spins alone, without the orbital moment. In trivalent americium, the usual kind, the orbital moment cancels the spin, so americium may really have no moment.", "r²SCAN puts the filled 5f levels of americium too high and the empty ones too low, so the real gap may be much wider than r²SCAN's, as it was by 1.5 to 2 eV in our tests of three dioxides.", "With spin–orbit coupling a gap in r²SCAN is usually too narrow, so it needn't be nearer the real one than the gap without."], "caution": "Some of these results are doubtful; see the notes after them.", "values": {"magnetic_order": "ferromagnetic", "kind_of_order_is_decided_in_this_method": false, "net_moment_μB_per_formula_unit": 6.0, "magnetisation_T": 0.39, "site_moments_μB": {"Am": 5.35}, "with_spin_orbit": {"sizes_of_spin_moments_μB": {"Am": 5.16}, "net_spin_moment_μB_per_formula_unit": 5.83}, "without_it_on_the_same_k_points": {"sizes_of_spin_moments_μB": {"Am": 5.35}, "net_spin_moment_μB_per_formula_unit": 6.0}, "list_of_orders_from_another_structure_or_filling": [{"order": "parallel spins", "energy_meV_per_magnetic_atom": 0}, {"order": "spins opposed in all of the Am–Am pairs at 6.21 Å, all at 6.35 Å and none at 6.37 Å", "energy_meV_per_magnetic_atom": 0.1}, {"order": "spins opposed in all of the Am–Am pairs at 6.21 Å, all at 6.35 Å and all at 6.37 Å", "energy_meV_per_magnetic_atom": 0.2}, {"order": "spins opposed in none of the Am–Am pairs at 6.21 Å, none at 6.35 Å and all at 6.37 Å", "energy_meV_per_magnetic_atom": 0.2}]}, "structure": {"cell": {"a": 6.28, "c": 9.194}, "sites": [["Rb", "4d", 0, 0.5, 0.25], ["Na", "2a", 0, 0, 0], ["Am", "2b", 0, 0, 0.5], ["F", "4e", 0, 0, 0.2498], ["F", "8h", 0.1991, 0.3035, 0]], "relaxed_in": "r²SCAN", "starting_structure": "a guess, made by putting other elements into another crystal's structure, with its cell estimated from like compounds, by learned potentials and a fit to DFT's volumes"}, "ground_state": {"method": "r²SCAN", "program": "dft", "energy_above_hull_meV_per_atom": 46}, "notes_on_the_results": {"notes": ["By their coarse meshes of k-points, the list's energies can be several meV off.", "The runs in the list of orders had another structure, spin state or filling of the orbitals than the ground state, so their energies don't measure the coupling of its spins.", "The lowest orders that were compared lie within 1 meV per magnetic atom of each other, so in this method the crystal would order only below about 10 K, if at all, unless other pairs of spins couple more strongly.", "The magnetic order is undecided, since the lowest states are too close to rank with confidence. One of them has opposed spins and no net moment, and the values are for another.", "This is the lowest state found from 11 collinear starts. The list's distances and energies, per Am, are from rougher runs with fewer k-points, on one structure close to the final one. With the two compared states relaxed and with the full k-points, the best other state lies 0.1 meV per Am higher. The list leaves out further states, from +0.2 up.", "Parallel spins gain 201 meV per Am on leaving the crystal's symmetry, under which the electrons share a degenerate level's orbitals equally. That comes from filling some of those orbitals rather than others, together with the distortion, and mostly from the filling if the atoms hardly move.", "Spin–orbit coupling, which the search of orders leaves out, splits an f shell's levels by itself, so the real crystal may gain nothing by distorting.", "A distortion to a lower symmetry strains the crystal by up to 1.3% and shifts atoms by up to 0.03 Å, which is averaged out in the structure that is given."]}}